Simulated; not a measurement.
{"formula": "Ca3Hg2", "space_group": "P4/mbm", "property": "orbital make-up of the electronic states", "method": {"name": "r²SCAN, with Löwdin's projections of the states", "program": "our DFT code", "known_error": "In our tests on 61 crystals, our DFT code and VASP agreed within 0.05 eV on a centre and 1 point on a share nine times in ten, but another choice of orbitals often changes a share by 10 to 60% of itself, and typically moves a centre by 0.1 eV, or by 0.3 for an early metal's d and 0.7 for a metal's p."}, "notes": ["Our DFT code projects the states on free atoms' orbitals, made orthogonal by Löwdin's method, and our own script averages over energy, so counts and shares are approximate.", "A shell's centre is the mean energy of the middle 80% of its filled states, over all its element's atoms, and its marks are the means around their 10% and 90% points. Its count includes its share of the bonds, so a formally empty shell has one too.", "Energies are from the Fermi level, and states are counted down to −17 eV. A shell may have gaps between its marks, so its centre is a mean and needn't be a level. Weight in a distant band can pull a mark far out, and the centre too.", "Densities of states are of both spins, and are converged to about 5%, except beside narrow peaks and in dips. Those at the Fermi level are averaged over about 0.1 eV, so beside a steep edge they take in its tail.", "The empty d shell of Ca is projected on for the shares, and not for the counts.", "The d shell of Ca is wide enough to take in part of the neighbours' states, so its weight at the Fermi level can be too high.", "These states are calculated without spin–orbit coupling, which would split Hg 5d."], "caution": "Some of these results are doubtful; see the notes after them.", "structure": {"cell": {"a": 8.444, "c": 4.23}, "sites": [["Ca", "2a", 0, 0, 0], ["Ca", "4h", 0.1577, 0.6577, 0.5], ["Hg", "4g", 0.3615, 0.8615, 0]], "relaxed_in": "r²SCAN", "starting_structure": "a calculated one from the Materials Project"}, "values": {"filled_shells": {"Hg 5d": {"electrons_per_atom": 10.0, "centre_eV": -7.69, "lower_mark_eV": -7.9, "upper_mark_eV": -7.5}}, "states_at_the_fermi_level_per_eV_per_atom": 0.72, "mean_states_per_eV_per_atom_in_ranges_from_the_fermi_level": {"−1.5 to 0 eV": 0.54, "−0.3 to 0 eV": 0.6, "0 to 0.3 eV": 0.82, "0 to 1.5 eV": 0.83}, "shares_at_the_fermi_level_percent": {"Ca 3d": 51, "Hg 5d": 1, "the rest": 49}, "states_at_the_fermi_level_per_eV_per_atom_of_its_element": {"Ca 3d": 0.61, "Hg 5d": 0.01}}, "ground_state": {"method": "r²SCAN", "program": "our DFT code", "energy_above_hull_meV_per_atom": 0, "magnetic_order": "none"}, "notes_on_the_results": {"notes": ["Within 1.5 eV of the Fermi level the density of states, per eV and atom and averaged over about 0.1 eV, is highest (1.37) at the upper end of that range. Within 1.5 eV of the Fermi level it is lowest (0.25) at −1.40 eV.", "The rest of the states lies in shells that aren't named, such as most elements' outer s, or in no orbital, as between the atoms. At the Fermi level it is so large that the named shells are a poor description. Most metals' empty p shells aren't projected on, so their neighbours' counts and shares take in part of that weight."]}, "run_times": {"this_property": ["Our DFT code, r²SCAN single point with density of states, 2 runs (10 atoms, 225 k-points, 1,024-point k-mesh for the density of states): 20 to 25 s each on 16 vCPUs (AMD EPYC).", "Of these, the runs added for the analysis of the shells (methods run: r²SCAN) used 6.7 vCPU-minutes.", "Of these, the runs added for the analysis of the Fermi level (methods run: r²SCAN) used 5.3 vCPU-minutes.", "A calculation may also rest on runs that weren't added for it."]}}